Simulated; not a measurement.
{"formula": "VWMoRu", "space_group": "F-43m", "property": "orbital make-up of the electronic states", "method": {"name": "r²SCAN, with Löwdin's projections of the states", "program": "our DFT code", "known_error": "In our tests on 61 crystals, our DFT code and VASP agreed within 0.05 eV on a centre and 1 point on a share nine times in ten, but another choice of orbitals often changes a share by 10 to 60% of itself, and typically moves a centre by 0.1 eV, or by 0.3 for an early metal's d and 0.7 for a metal's p."}, "notes": ["Our DFT code projects the states on free atoms' orbitals, made orthogonal by Löwdin's method, and our own script averages over energy, so counts and shares are approximate.", "A shell's centre is the mean energy of the middle 80% of its filled states, over all its element's atoms, and its marks are the means around their 10% and 90% points. Its count includes its share of the bonds, so a formally empty shell has one too.", "Energies are from the Fermi level, and states are counted down to −12 eV, or −17 for V 3d, W 5d and Mo 4d. A shell may have gaps between its marks, so its centre is a mean and needn't be a level. Weight in a distant band can pull a mark far out, and the centre too.", "Densities of states are of both spins, and are converged to about 5%, except beside narrow peaks and in dips. Those at the Fermi level are averaged over about 0.1 eV, so beside a steep edge they take in its tail.", "The rest of the states lies in shells that aren't named, such as most elements' outer s, or in no orbital, as between the atoms. Most metals' empty p shells aren't projected on, so their neighbours' counts and shares take in part of that weight.", "These states are calculated without spin–orbit coupling, which would split W 5d."], "caution": "The crystal's structure or ground state is in some doubt; see the notes after the results.", "values": {"filled_shells": {"V 3d": {"electrons_per_atom": 3.8, "centre_eV": -2.5, "lower_mark_eV": -4.9, "upper_mark_eV": -0.6}, "W 5d": {"electrons_per_atom": 4.8, "centre_eV": -3.54, "lower_mark_eV": -5.3, "upper_mark_eV": -1.3}, "Mo 4d": {"electrons_per_atom": 5.4, "centre_eV": -2.97, "lower_mark_eV": -5.3, "upper_mark_eV": -1.1}, "Ru 4d": {"electrons_per_atom": 7.2, "centre_eV": -3.69, "lower_mark_eV": -5.3, "upper_mark_eV": -1.5}}, "states_at_the_fermi_level_per_eV_per_atom": 0.81, "mean_states_per_eV_per_atom_in_ranges_from_the_fermi_level": {"−1.5 to 0 eV": 0.57, "−0.3 to 0 eV": 0.73, "0 to 0.3 eV": 1.13, "0 to 1.5 eV": 1.26}, "shares_at_the_fermi_level_percent": {"V 3d": 40, "W 5d": 22, "Ru 4d": 18, "Mo 4d": 11, "the rest": 8}, "states_at_the_fermi_level_per_eV_per_atom_of_its_element": {"V 3d": 1.3, "W 5d": 0.71, "Mo 4d": 0.36, "Ru 4d": 0.59}}, "structure": {"cell": {"a": 6.161}, "sites": [["V", "4a", 0, 0, 0], ["W", "4b", 0.5, 0.5, 0.5], ["Mo", "4c", 0.25, 0.25, 0.25], ["Ru", "4d", 0.75, 0.75, 0.75]], "relaxed_in": "r²SCAN", "starting_structure": "a calculated one from the Alexandria database"}, "ground_state": {"method": "r²SCAN", "program": "our DFT code", "energy_above_hull_meV_per_atom": 90, "magnetic_order": "ferromagnetic"}, "notes_on_the_results": {"notes": ["Within 1.5 eV of the Fermi level the density of states, per eV and atom and averaged over about 0.1 eV, is highest (1.85) at +0.55 eV. It stays above half of that from +0.08 to +1.08 eV. Within 1.5 eV of the Fermi level it is lowest (0.19) at −0.50 eV.", "The remaining notes are on the crystal's structure and ground state.", "DFT often gives a metal weak moments that the real one lacks, so this one's may not be real."]}, "run_times": {"this_property": ["Our DFT code, r²SCAN single point with density of states (4 atoms, 10×10×10 k-mesh, 18×18×18 k-mesh for the density of states, spin-polarised): 36 s on 4 vCPUs (AMD EPYC)."]}}